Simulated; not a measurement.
{"material": "amorphous SiO₂/largely crystalline HfO₂ with an oxide layer of 75% Sr and 25% V", "family": "dipole layers between amorphous silica and largely crystalline hafnia", "design": {"dopant": "V", "codopant": "Sr", "share": 75}, "added_cations_1e14_per_cm2": {"Sr": 5.44, "V": 1.81}, "method": "Learned potentials made this structure. NEP89 quenched the two films, and PET-MAD relaxed them, and then, with every mass set to 25 u, melted the middle of the stack at 5000 K, held it at 3200 K for 4.5 ps, cooled it to 1400 K in 9 ps and then to 100 K, and relaxed it. r²SCAN at 500 eV (PAW, Γ point, dipole correction) then relaxed it for up to 12 steps, towards 0.12 eV/Å. Atoms tagged 0 stayed where the potentials put them, and those tagged 2 moved as one body. The undoped stacks' and crystalline oxides' values were calculated beforehand in the DFT code, with the same PAW files. A threshold shift is the vacuum step of a blank, which is the same stack with a layer of HfO₂, less this stack's.", "check_against_measurements": "This method missed its check: for six elements, differences between mean shifts were 0.32 V off, where 0.25 was allowed and predicting no change gives 0.44. That supports a large change's direction, and not its size. The other quantities are unchecked. Measured with Sr alone, in other stacks: the most negative of five caps of unknown dose (Kirsch et al., Applied Physics Letters, 2008), whose shifts were 0.25 to 0.6 V in size (Sivasubramani et al., VLSI Symposium 2007). No measured shift was compared for V.", "limits": "There is no silicon channel, gate metal or fixed charge, and the layer was put at the interface by hand. The potentials have no explicit long-range electrostatics. PET-MAD's energies favour large dipoles more than r²SCAN's do, so it probably exaggerates differences between layers. The slab's free faces can set its gap. The melt's height is fixed by an assumed volume for each oxide, which the added thickness mostly repeats.", "note": "This is one small glass. Its step scatters from glass to glass by 0.6 to 1.2 V, depending on the layer, so only the mean of many is a prediction. A state's shares are as the DFT code divides it among the atoms, and another division would give other shares.", "zero_of_the_shifts": "The blank only adds HfO₂ to HfO₂, which should shift nothing, yet its vacuum step lies 0.26 ± 0.05 V from that of the stack with no layer, for an unknown cause. So the zero of these shifts is unsure by about that much, and those from the blank were mostly more negative than the measured ones.", "threshold_shift_of_all_cells_V": {"mean": -0.966, "standard_error": 0.083, "cells": 128, "mean_from_the_stack_with_no_layer": -0.702}, "r2SCAN": {"vacuum_step_hafnia_less_silica_eV": -0.511, "slab_gap_eV": 2.259, "highest_filled_state_shares": {"Si": 0.01, "O": 0.94, "Hf": 0.03, "V": 0.0, "Sr": 0.02}, "lowest_empty_state_shares": {"Si": 0.0, "O": 0.22, "Hf": 0.01, "V": 0.75, "Sr": 0.01}, "threshold_shift_V": -1.267, "largest_force_left_eV_per_angstrom": 0.091, "dopants": {"Sr": {"effective_coordination_number": 4.96, "oxygen_bond_angstrom": 2.513, "share_of_its_oxygens_on_Si": 0.4, "share_of_its_oxygens_on_Hf": 0.45}, "V": {"effective_coordination_number": 3.83, "oxygen_bond_angstrom": 1.748, "share_of_its_oxygens_on_Si": 0.0, "share_of_its_oxygens_on_Hf": 0.5}}, "Si_O_Si_bridges": 45, "oxygens_on_one_Si": 6, "O_O_bonds": 0}, "structure_from_the_learned_potentials": {"cell_angstrom": [10.5, 10.5, 29.0], "elements": "Si O O Si O O O O O O O O O O Si O O O O Si O Si O Si O O O Si O O Si O Si Si O O O O O Si O O Si Si Si Si Si O O O O O O Si Si O O O Si Si Si Si O O O O O O Si Si O O O O O Hf O O Hf Hf O O O Hf Hf O Hf O Hf O O Hf O O O O O O O O O O Hf Hf O Hf O Hf Hf Hf O O Hf O O O O O O O O Hf O O O O O O Hf O O Hf O Hf Hf O Hf O Hf Hf Hf O O O O O O O V Sr O O Sr V O O O Sr Sr Sr O Sr O", "tags": "0110000011001011011111110101001001100110111010111110011011000011000001101222211212122212221112222212212111211111211122111211212112221111222121221111111111111111111", "positions_angstrom": [[5.218, 5.362, 7.807], [1.03, 5.846, 11.673], [8.071, 3.83, 9.105], [4.324, 3.213, 5.918], [1.137, 1.319, 5.734], [6.629, 0.207, 5.936], [0.399, 10.289, 7.888], [4.559, 6.758, 7.248], [9.832, 5.587, 9.897], [2.115, 1.328, 9.666], [2.836, 3.386, 5.276], [2.194, 7.564, 6.464], [0.621, 7.952, 9.823], [7.838, 1.337, 8.054], [1.282, 2.594, 9.084], [9.45, 7.435, 11.815], [4.456, 1.588, 6.047], [9.265, 9.665, 9.663], [6.846, 7.11, 11.357], [0.688, 1.47, 12.714], [5.427, 5.725, 9.385], [4.636, 9.576, 9.181], [4.061, 10.251, 10.544], [4.476, 1.593, 15.179], [0.028, 6.51, 5.316], [10.083, 0.542, 11.956], [10.154, 7.907, 7.469], [10.496, 6.762, 10.78], [5.563, 3.87, 5.042], [4.366, 4.037, 7.341], [4.279, 3.335, 12.424], [4.326, 9.26, 6.096], [7.028, 4.199, 5.744], [8.72, 5.309, 8.766], [4.096, 2.257, 11.221], [3.38, 8.829, 8.46], [7.637, 2.713, 5.952], [5.773, 8.44, 9.446], [6.072, 1.404, 15.092], [1.472, 2.885, 6.013], [1.669, 3.876, 10.008], [7.868, 9.58, 11.819], [7.954, 7.973, 12.219], [0.607, 7.782, 6.146], [1.521, 4.296, 11.553], [0.201, 0.11, 6.267], [8.864, 0.05, 10.983], [7.745, 6.618, 8.924], [2.135, 0.837, 12.218], [7.594, 3.33, 16.512], [7.653, 7.85, 13.766], [1.792, 2.91, 7.604], [9.182, 0.542, 5.955], [6.418, 6.983, 9.806], [8.556, 2.272, 9.179], [9.522, 5.233, 7.365], [5.623, 4.108, 12.523], [0.634, 3.105, 12.3], [10.381, 8.952, 8.701], [7.81, 1.194, 6.452], [5.103, 0.162, 6.488], [3.623, 8.076, 7.035], [10.185, 2.32, 9.065], [8.171, 1.455, 10.531], [5.194, 0.178, 8.096], [0.514, 9.245, 5.432], [6.644, 5.122, 7.039], [0.252, 3.848, 5.54], [9.777, 5.136, 5.778], [3.105, 1.02, 10.916], [2.908, 4.296, 12.408], [8.309, 4.967, 5.056], [0.3, 1.869, 20.21], [5.512, 8.456, 22.133], [5.513, 5.737, 21.949], [2.015, 6.992, 23.53], [2.014, 5.738, 21.949], [2.02, 9.798, 18.236], [8.944, 6.051, 19.842], [5.51, 1.736, 23.522], [7.314, 9.874, 20.243], [3.76, 0.443, 23.887], [3.678, 9.859, 20.292], [7.261, 9.574, 22.419], [0.262, 4.329, 22.436], [2.009, 3.212, 22.14], [3.774, 8.653, 18.616], [7.258, 2.884, 23.956], [9.008, 1.736, 23.525], [9.011, 3.215, 22.144], [0.571, 1.438, 14.318], [3.685, 3.229, 18.365], [7.407, 1.854, 19.988], [7.261, 8.138, 23.953], [2.005, 0.488, 21.935], [9.016, 5.743, 21.955], [9.008, 0.49, 21.936], [2.014, 8.458, 22.132], [4.024, 8.104, 16.538], [0.259, 2.883, 23.958], [5.51, 0.486, 21.935], [3.702, 1.851, 19.899], [3.761, 4.326, 22.429], [2.001, 0.692, 19.788], [0.341, 4.584, 20.361], [5.476, 5.97, 19.824], [3.763, 8.14, 23.951], [2.044, 5.913, 19.788], [7.519, 3.309, 18.449], [0.304, 3.307, 18.795], [7.203, 7.145, 20.049], [5.608, 2.462, 18.44], [5.512, 6.99, 23.531], [3.724, 7.152, 20.003], [3.778, 4.571, 20.235], [1.843, 2.041, 18.154], [7.258, 0.442, 23.892], [3.765, 5.695, 23.904], [7.341, 9.027, 16.521], [9.121, 9.925, 18.285], [3.868, 2.62, 16.341], [3.762, 9.575, 22.415], [7.144, 4.626, 20.112], [1.948, 4.52, 18.298], [7.262, 5.695, 23.909], [2.023, 7.227, 18.074], [9.012, 8.461, 22.141], [0.304, 9.808, 20.253], [9.081, 0.703, 19.849], [5.512, 3.211, 22.137], [0.27, 5.696, 23.912], [2.008, 1.736, 23.523], [9.177, 4.647, 18.419], [5.568, 0.89, 19.829], [7.256, 8.695, 18.509], [0.283, 7.07, 19.986], [0.263, 9.577, 22.417], [0.257, 0.442, 23.892], [9.014, 6.993, 23.537], [0.23, 8.514, 18.563], [7.261, 4.329, 22.434], [4.924, 5.04, 17.958], [3.759, 2.884, 23.953], [0.266, 8.139, 23.951], [8.933, 7.391, 18.256], [2.046, 7.753, 14.72], [0.55, 5.71, 15.634], [5.542, 7.37, 18.248], [1.611, 6.944, 16.063], [8.721, 7.078, 15.786], [9.211, 2.068, 18.205], [3.796, 0.164, 15.094], [6.205, 3.998, 14.787], [4.665, 6.448, 16.703], [5.916, 6.334, 15.62], [3.222, 5.71, 16.024], [5.443, 9.966, 18.409], [8.19, 0.926, 16.16], [1.981, 3.754, 14.939], [1.654, 10.164, 15.656], [3.998, 2.582, 13.894], [5.664, 9.048, 14.823], [0.328, 8.253, 16.498]]}, "structure_after_r2SCAN": {"cell_angstrom": [10.5, 10.5, 29.0], "elements": "Si O O Si O O O O O O O O O O Si O O O O Si O Si O Si O O O Si O O Si O Si Si O O O O O Si O O Si Si Si Si Si O O O O O O Si Si O O O Si Si Si Si O O O O O O Si Si O O O O O Hf O O Hf Hf O O O Hf Hf O Hf O Hf O O Hf O O O O O O O O O O Hf Hf O Hf O Hf Hf Hf O O Hf O O O O O O O O Hf O O O O O O Hf O O Hf O Hf Hf O Hf O Hf Hf Hf O O O O O O O V Sr O O Sr V O O O Sr Sr Sr O Sr O", "tags": "0110000011001011011111110101001001100110111010111110011011000011000001101222211212122212221112222212212111211111211122111211212112221111222121221111111111111111111", "positions_angstrom": [[5.218, 5.362, 7.807], [1.168, 5.86, 11.597], [8.097, 3.832, 9.122], [4.324, 3.213, 5.918], [1.137, 1.319, 5.734], [6.629, 0.207, 5.936], [0.399, 10.289, 7.888], [4.559, 6.758, 7.248], [9.899, 5.582, 9.869], [2.118, 1.294, 9.652], [2.836, 3.386, 5.276], [2.194, 7.564, 6.464], [0.707, 7.961, 9.757], [7.838, 1.337, 8.054], [1.291, 2.568, 9.082], [9.584, 7.455, 11.717], [4.456, 1.588, 6.047], [9.285, 9.653, 9.68], [6.946, 7.164, 11.3], [0.803, 1.507, 12.694], [5.455, 5.739, 9.377], [4.65, 9.565, 9.169], [4.089, 10.242, 10.529], [4.949, 1.635, 14.904], [0.028, 6.51, 5.316], [10.208, 0.612, 11.87], [10.154, 7.907, 7.469], [10.621, 6.753, 10.71], [5.563, 3.87, 5.042], [4.366, 4.037, 7.341], [4.501, 3.389, 12.184], [4.326, 9.26, 6.096], [7.028, 4.199, 5.744], [8.752, 5.303, 8.776], [4.192, 2.29, 11.018], [3.38, 8.829, 8.46], [7.637, 2.713, 5.952], [5.799, 8.438, 9.404], [6.541, 1.448, 14.749], [1.472, 2.885, 6.013], [1.7, 3.844, 9.993], [8.003, 9.597, 11.885], [8.1, 7.955, 12.156], [0.607, 7.782, 6.146], [1.654, 4.306, 11.532], [0.201, 0.11, 6.267], [8.939, 0.076, 10.991], [7.786, 6.614, 8.899], [2.268, 0.917, 12.216], [8.073, 3.34, 16.181], [7.888, 7.704, 13.686], [1.792, 2.91, 7.604], [9.182, 0.542, 5.955], [6.46, 6.991, 9.774], [8.564, 2.269, 9.18], [9.522, 5.233, 7.365], [5.834, 4.183, 12.119], [0.761, 3.15, 12.334], [10.381, 8.952, 8.701], [7.81, 1.194, 6.452], [5.103, 0.162, 6.488], [3.623, 8.076, 7.035], [10.193, 2.298, 9.059], [8.195, 1.456, 10.544], [5.194, 0.178, 8.096], [0.514, 9.245, 5.432], [6.644, 5.122, 7.039], [0.252, 3.848, 5.54], [9.777, 5.136, 5.778], [3.177, 1.05, 10.862], [3.089, 4.293, 12.289], [8.309, 4.967, 5.056], [0.8, 1.808, 19.914], [6.023, 8.395, 21.838], [6.024, 5.676, 21.654], [2.527, 6.93, 23.236], [2.526, 5.677, 21.654], [2.536, 9.738, 17.966], [9.443, 5.987, 19.552], [6.021, 1.675, 23.227], [7.818, 9.83, 19.95], [4.272, 0.382, 23.592], [4.195, 9.803, 20.006], [7.772, 9.513, 22.124], [0.774, 4.268, 22.142], [2.521, 3.15, 21.845], [4.285, 8.588, 18.349], [7.77, 2.822, 23.662], [9.52, 1.675, 23.23], [9.523, 3.153, 21.849], [0.635, 1.38, 14.286], [4.196, 3.168, 18.122], [7.925, 1.809, 19.678], [7.772, 8.077, 23.658], [2.517, 0.427, 21.641], [9.527, 5.681, 21.66], [9.52, 0.428, 21.641], [2.525, 8.397, 21.838], [4.51, 8.037, 16.294], [0.771, 2.822, 23.663], [6.022, 0.424, 21.64], [4.206, 1.786, 19.627], [4.273, 4.265, 22.134], [2.51, 0.629, 19.508], [0.858, 4.516, 20.058], [5.99, 5.918, 19.543], [4.275, 8.079, 23.657], [2.538, 5.846, 19.49], [8.024, 3.259, 18.123], [0.801, 3.239, 18.504], [7.715, 7.093, 19.775], [6.11, 2.401, 18.16], [6.024, 6.929, 23.237], [4.23, 7.081, 19.717], [4.274, 4.502, 19.94], [2.347, 1.967, 17.853], [7.77, 0.38, 23.597], [4.276, 5.634, 23.609], [7.872, 9.008, 16.255], [9.641, 9.865, 18.009], [4.362, 2.617, 16.096], [4.274, 9.513, 22.12], [7.651, 4.57, 19.794], [2.436, 4.459, 17.973], [7.774, 5.634, 23.614], [2.507, 7.174, 17.8], [9.524, 8.4, 21.846], [0.817, 9.748, 19.967], [9.584, 0.651, 19.553], [6.024, 3.149, 21.842], [0.781, 5.634, 23.617], [2.52, 1.675, 23.229], [9.69, 4.59, 18.12], [6.083, 0.831, 19.54], [7.768, 8.649, 18.228], [0.784, 7.004, 19.712], [0.775, 9.515, 22.122], [0.768, 0.38, 23.597], [9.526, 6.932, 23.242], [0.734, 8.455, 18.302], [7.773, 4.267, 22.139], [5.407, 4.985, 17.686], [4.271, 2.823, 23.658], [0.778, 8.078, 23.656], [9.442, 7.329, 17.973], [2.58, 7.852, 14.442], [1.054, 5.784, 15.262], [6.068, 7.305, 17.962], [2.132, 6.994, 15.748], [9.238, 7.022, 15.552], [9.711, 2.012, 17.878], [4.243, 0.215, 14.826], [6.826, 3.971, 14.286], [5.147, 6.352, 16.446], [6.375, 6.19, 15.362], [3.678, 5.704, 15.73], [5.943, 9.913, 18.113], [8.755, 0.928, 15.784], [2.434, 3.759, 14.922], [2.12, 10.231, 15.49], [4.398, 2.632, 13.656], [6.067, 9.069, 14.708], [0.836, 8.264, 16.221]]}, "run_times": ["melt and quench of 2 cells with the learned potential PET-MAD, 64 runs (163 atoms): 2,560 to 5,248 s each on 4 vCPUs (AMD EPYC, Intel Xeon).", "r²SCAN relaxation, 128 runs (163 atoms): 107 to 1,574 s each on 16 vCPUs (AMD EPYC, Intel Xeon).", "HSE06 single point, 4 runs (163 atoms): 439 to 1,027 s each on 16 vCPUs (AMD EPYC, Intel Xeon)."]}